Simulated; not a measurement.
{"formula": "V3OF11", "space_group": "Pc", "property": "Bader charges", "method": {"name": "r²SCAN+U+rVV10 (U = 1 eV on V), with Bader's analysis of the density", "program": "our DFT code", "known_error": "In our tests on over 100 crystals, our DFT code's and VASP's mean charges of an element differed by 0.01 e in the median, and by about 0.3 e at most, in perchlorates, where our DFT code's match a calculation with all the electrons."}, "notes": ["Sites are numbered by element in the order of the structure's list, and are given only where an element's atoms differ by 0.05 e or more.", "A Bader charge is not an oxidation state: in a salt it's usually smaller, and in an alloy it also counts how the atoms share the space.", "Our own script averages the atoms' charges, and gives any maximum of the density on a bond between two like atoms of a non-metal or metalloid to those atoms.", "The remaining notes are on the crystal's structure and ground state.", "In our tests on five chlorides and bromides, the gap in r²SCAN with a U was up to 1.5 eV too narrow. We have tested no fluoride, whose gap may be several eV too narrow.", "r²SCAN+U+rVV10 can choose the wrong magnetic order, or give one to a crystal that really has none.", "A U can give moments to a compound with one d electron that really has none, as it does the metal SrVO₃, and VO₂, whose ions really pair."], "values": {"mean_charges_e": {"V": 2.46, "O": -0.79, "F": -0.6}, "charges_of_unlike_sites_e": {"V1": 2.49, "V2": 2.44, "V3": 2.44, "F1": -0.55, "F2": -0.54, "F3": -0.68, "F4": -0.68, "F5": -0.54, "F6": -0.54, "F7": -0.68, "F8": -0.68, "F9": -0.54, "F10": -0.53, "F11": -0.62}, "mean_basin_volumes_Å3": {"V": 6.5, "O": 13.3, "F": 13.5}}, "structure": {"cell": {"a": 13.87, "b": 4.945, "c": 5.35, "beta": 98.39}, "sites": [["V", "2a", 0, 0.2336, 0], ["V", "2a", 0.3307, 0.2502, 0.5925], ["V", "2a", 0.6643, 0.25, 0.2593], ["O", "2a", 0.0308, 0.0612, 0.2543], ["F", "2a", 0.1101, 0.3669, 0.9379], ["F", "2a", 0.2131, 0.1273, 0.5716], ["F", "2a", 0.2955, 0.4397, 0.2774], ["F", "2a", 0.3654, 0.0604, 0.9069], ["F", "2a", 0.448, 0.3742, 0.6117], ["F", "2a", 0.5467, 0.1265, 0.2379], ["F", "2a", 0.6296, 0.4397, 0.944], ["F", "2a", 0.699, 0.0607, 0.5737], ["F", "2a", 0.7818, 0.372, 0.2781], ["F", "2a", 0.8819, 0.1265, 0.8973], ["F", "2a", 0.9608, 0.4548, 0.6182]], "relaxed_in": "r²SCAN+U+rVV10 (U = 1 eV on V)", "starting_structure": "a calculated one from the Materials Project"}, "ground_state": {"method": "r²SCAN+U+rVV10", "program": "our DFT code", "energy_above_hull_meV_per_atom": 2, "magnetic_order": "antiferromagnetic"}, "run_times": {"this_property": ["Our DFT code, r²SCAN+U+rVV10 single point with Bader charges (30 atoms, 112 k-points, spin-polarised): 2.8 min on 16 vCPUs (AMD EPYC)."]}}